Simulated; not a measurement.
{"formula": "Ca2Rh2Bi", "space_group": "C2/c", "property": "orbital make-up of the electronic states", "method": {"name": "r²SCAN, with Löwdin's projections of the states", "program": "our DFT code", "known_error": "In our tests on 61 crystals, our DFT code and VASP agreed within 0.05 eV on a centre and 1 point on a share nine times in ten, but another choice of orbitals often changes a share by 10 to 60% of itself, and typically moves a centre by 0.1 eV, or by 0.3 for an early metal's d and 0.7 for a metal's p."}, "notes": ["Our DFT code projects the states on free atoms' orbitals, made orthogonal by Löwdin's method, and our own script averages over energy, so counts and shares are approximate.", "A shell's centre is the mean energy of the middle 80% of its filled states, over all its element's atoms, and its marks are the means around their 10% and 90% points. Its count includes its share of the bonds, so a formally empty shell has one too.", "Energies are from the Fermi level, and states are counted down to −12 eV, or −17 for Bi 6s and Bi 6p. A shell may have gaps between its marks, so its centre is a mean and needn't be a level. Weight in a distant band can pull a mark far out, and the centre too.", "Densities of states are of both spins, and are converged to about 5%, except beside narrow peaks and in dips. Those at the Fermi level are averaged over about 0.1 eV, so beside a steep edge they take in its tail.", "The rest of the states lies in shells that aren't named, such as most elements' outer s, or in no orbital, as between the atoms. Most metals' empty p shells aren't projected on, so their neighbours' counts and shares take in part of that weight.", "The empty d shell of Ca is projected on for the shares, and not for the counts.", "The d shell of Ca is wide enough to take in part of the neighbours' states, so its weight at the Fermi level can be too high.", "These states are calculated without spin–orbit coupling, which would split Bi 6p."], "structure": {"cell": {"a": 10.096, "b": 5.695, "c": 8.125, "beta": 103.6}, "sites": [["Ca", "8f", 0.148, 0.1505, 0.1483], ["Rh", "8f", 0.1383, 0.3586, 0.4993], ["Bi", "4e", 0, 0.6424, 0.25]], "relaxed_in": "r²SCAN", "starting_structure": "a calculated one from the Alexandria database"}, "values": {"filled_shells": {"Rh 4d": {"electrons_per_atom": 8.7, "centre_eV": -1.96, "lower_mark_eV": -3.5, "upper_mark_eV": -0.8}, "Bi 6s": {"electrons_per_atom": 1.8, "centre_eV": -11.6, "lower_mark_eV": -11.8, "upper_mark_eV": -7.2}, "Bi 6p": {"electrons_per_atom": 3.8, "centre_eV": -3.46, "lower_mark_eV": -4.7, "upper_mark_eV": -0.9}}, "states_at_the_fermi_level_per_eV_per_atom": 0.31, "mean_states_per_eV_per_atom_in_ranges_from_the_fermi_level": {"−1.5 to 0 eV": 0.99, "−0.3 to 0 eV": 0.47, "0 to 0.3 eV": 0.25, "0 to 1.5 eV": 0.51}, "shares_at_the_fermi_level_percent": {"Rh 4d": 47, "Ca 3d": 16, "Bi 6p": 16, "Bi 6s": 2, "the rest": 19}, "states_at_the_fermi_level_per_eV_per_atom_of_its_element": {"Ca 3d": 0.12, "Rh 4d": 0.36, "Bi 6s": 0.026, "Bi 6p": 0.24}}, "ground_state": {"method": "r²SCAN", "program": "our DFT code", "energy_above_hull_meV_per_atom": 65, "magnetic_order": "none"}, "notes_on_the_results": {"notes": ["Within 1.5 eV of the Fermi level the density of states, per eV and atom and averaged over about 0.1 eV, is highest (1.97) at the lower end of that range. Within 1.5 eV of the Fermi level it is lowest (0.22) at +0.10 eV."]}, "run_times": {"this_property": ["Our DFT code, r²SCAN single point with density of states, 2 runs (10 atoms, 245 k-points, 1,764-point k-mesh for the density of states): 38 to 44 s each on 16 vCPUs (AMD EPYC).", "Of these, the runs added for the analysis of the shells (methods run: r²SCAN) used 10 vCPU-minutes.", "Of these, the runs added for the analysis of the Fermi level (methods run: r²SCAN) used 12 vCPU-minutes.", "A calculation may also rest on runs that weren't added for it."]}}